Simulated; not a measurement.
{"formula": "LiGa(NH2)4", "space_group": "P2_1", "property": "electric field gradients and quadrupole couplings", "method": {"name": "r²SCAN+rVV10", "program": "dft", "known_error": "In our tests on 74 crystals, 83 quadrupole couplings of various elements lay typically 10% from the measured ones, and within 25% four times in five, though small ones can be far off."}, "notes": ["The gradients are for atoms at rest. Vzz is the tensor's principal value of largest size. A coupling is the size of eQVzz/h, for the isotope's tabulated quadrupole moment Q (Stone, IAEA, INDC(NDS)-0833, 2021). A site's number counts its element's sites in the structure's order.", "Our tests had no ²H, and no ¹⁴N in a molecule. Where water or a CH₃, NH₃ or NH₄ group turns, a measured coupling is an average, and can be far smaller.", "The remaining notes are on the crystal's structure and ground state.", "The gap in r²SCAN+rVV10 is typically 20 to 30% too narrow, by our tests."], "caution": "Some of these results are doubtful; see the notes after them.", "values": {"sites": {"Li": {"Vzz_1e21_V_per_m2": -0.068, "asymmetry": 0.77, "isotope": "7Li", "quadrupole_coupling_size_MHz": 0.065, "highest_NQR_line_MHz": 0.036}, "Ga": {"Vzz_1e21_V_per_m2": -1.15, "asymmetry": 0.82, "Vzz_axis": "towards a neighbouring N", "isotope": "69Ga", "quadrupole_coupling_size_MHz": 4.76, "highest_NQR_line_MHz": 2.63}, "N1": {"Vzz_1e21_V_per_m2": -7.01, "asymmetry": 0.57, "isotope": "14N", "quadrupole_coupling_size_MHz": 3.46, "highest_NQR_line_MHz": 3.09}, "N2": {"Vzz_1e21_V_per_m2": -6.21, "asymmetry": 0.67, "isotope": "14N", "quadrupole_coupling_size_MHz": 3.07, "highest_NQR_line_MHz": 2.81}, "N3": {"Vzz_1e21_V_per_m2": -7.05, "asymmetry": 0.57, "isotope": "14N", "quadrupole_coupling_size_MHz": 3.48, "highest_NQR_line_MHz": 3.11}, "N4": {"Vzz_1e21_V_per_m2": -6.68, "asymmetry": 0.58, "isotope": "14N", "quadrupole_coupling_size_MHz": 3.3, "highest_NQR_line_MHz": 2.96}, "H1": {"Vzz_1e21_V_per_m2": 3.69, "asymmetry": 0.09, "isotope": "2H", "quadrupole_coupling_size_MHz": 0.255, "highest_NQR_line_MHz": 0.197}, "H2": {"Vzz_1e21_V_per_m2": 3.66, "asymmetry": 0.12, "isotope": "2H", "quadrupole_coupling_size_MHz": 0.253, "highest_NQR_line_MHz": 0.197}, "H3": {"Vzz_1e21_V_per_m2": 3.78, "asymmetry": 0.1, "isotope": "2H", "quadrupole_coupling_size_MHz": 0.261, "highest_NQR_line_MHz": 0.203}, "H4": {"Vzz_1e21_V_per_m2": 3.69, "asymmetry": 0.11, "isotope": "2H", "quadrupole_coupling_size_MHz": 0.255, "highest_NQR_line_MHz": 0.199}, "H5": {"Vzz_1e21_V_per_m2": 3.72, "asymmetry": 0.1, "isotope": "2H", "quadrupole_coupling_size_MHz": 0.257, "highest_NQR_line_MHz": 0.199}, "H6": {"Vzz_1e21_V_per_m2": 3.82, "asymmetry": 0.12, "isotope": "2H", "quadrupole_coupling_size_MHz": 0.264, "highest_NQR_line_MHz": 0.206}, "H7": {"Vzz_1e21_V_per_m2": 3.83, "asymmetry": 0.1, "isotope": "2H", "quadrupole_coupling_size_MHz": 0.265, "highest_NQR_line_MHz": 0.205}, "H8": {"Vzz_1e21_V_per_m2": 3.93, "asymmetry": 0.12, "isotope": "2H", "quadrupole_coupling_size_MHz": 0.271, "highest_NQR_line_MHz": 0.212}}}, "structure": {"cell": {"a": 5.834, "b": 7.285, "c": 5.741, "beta": 103.85}, "sites": [["Li", "2a", 0.1173, 0, 0.3934], ["Ga", "2a", 0.3777, 0.2773, 0.65], ["N", "2a", 0.2382, 0.4879, 0.7594], ["N", "2a", 0.2409, 0.0613, 0.7626], ["N", "2a", 0.2459, 0.2539, 0.3113], ["N", "2a", 0.2841, 0.7793, 0.2825], ["H", "2a", 0.158, 0.0986, 0.8925], ["H", "2a", 0.113, 0.3463, 0.2558], ["H", "2a", 0.2484, 0.4864, 0.9386], ["H", "2a", 0.2206, 0.6612, 0.3386], ["H", "2a", 0.2147, 0.7814, 0.1019], ["H", "2a", 0.3191, 0.6066, 0.7314], ["H", "2a", 0.3726, -0.0228, 0.8502], ["H", "2a", 0.359, 0.2694, 0.2037]], "relaxed_in": "r²SCAN+rVV10", "starting_structure": "a calculated one from the Materials Project"}, "ground_state": {"method": "r²SCAN+rVV10", "program": "dft", "energy_above_hull_meV_per_atom": 6, "magnetic_order": "none"}, "notes_on_the_results": {"notes": ["By Löwdin's projections, Ga's p orbital along the axis of Vzz holds 0.46 electrons, and the two across it 0.46 each on average. These counts move charge from anions to cations, so they compare only between sites with like neighbours, and to about 0.03 electron. In our tests an imbalance of under 0.2 electron followed the gradient poorly.", "Where the asymmetry is near 1, Vzz's sign and axis say little.", "The remaining notes are on the crystal's structure and ground state.", "The crystal lies 6 meV per atom above another structure of this formula, one from the Materials Project in space group P2_1/c."]}, "run_times": {"this_property": ["r²SCAN+rVV10 single point with electric field gradients (28 atoms, 160 k-points): 11 s on 16 vCPUs (AMD EPYC).", "r²SCAN+rVV10 single point (28 atoms, 160 k-points): 14 s on 16 vCPUs (AMD EPYC).", "Together these used 6.7 vCPU-minutes."]}}